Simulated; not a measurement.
{"material": "amorphous Ho₀.₈Mg₀.₂O₁.₄ on InGaP₂", "family": "amorphous insulators on silicon, germanium and other cubic channels", "design": {"channel": "InGaP2", "host": "Ho", "guest": "Mg", "share": 0.2, "nitrogen": 0}, "what": "one periodic stack of amorphous Ho₀.₈Mg₀.₂O₁.₄ and InGaP₂(001), with two interfaces", "formula": "Ga24Ho44In24Mg11O89P40", "method": "A stack is periodic, with two abrupt interfaces on InGaP₂(001), and has no native oxide, interlayer, hydrogen or fixed charge. Both of the channel's faces end in Ga and In. The insulator has just enough extra anions to take the electrons of the faces' cut bonds. The channel is an unstrained, ordered cell of eight atoms, and not a random alloy. The insulator was melted and quenched between the faces by the learned potential PET-MAD, with every mass set to 25 u, under restraints that keep the channel whole, its back bonds free of anions, the anions apart and the film unpolarised. Then r²SCAN relaxed it for up to about eight steps at one k-point, with the channel's inner planes held, and lined up the two sides by the potentials at their atoms. The insulator's edges are medians over 6 cells of the glass alone, which PET-MAD quenched and r²SCAN relaxed. They are from PBE0 with 1/ε∞ of exact exchange, in one snapshot of PET-MAD's zero-point and 300 K vibrations. The channel's edges are HSE06's at r²SCAN's lattice, with the valence edge raised as spin–orbit coupling raises r²SCAN's. The code is our DFT code, but for the channel's lattice and spin–orbit shift and the glass's ε∞, which are VASP's.", "check_against_measurements": {"summary": "This method failed its check, against internal photoemission from one group on 12 channels and photoemission from seven groups on silicon. Between channels, a change in the insulator's conduction edge over the channel's valence edge was 0.68 eV off (root mean square), where 0.5 was allowed and predicting no change gives 0.70. A change of insulator was 0.69 eV off for electrons, against 0.64, and 0.87 for holes, against 0.92. Without silica, both were about twice as far off as predicting no change. Against internal photoemission, the conduction edges of insulators other than silica lay 0.5 eV too low on silicon, on average, and 0.5 eV too high on germanium. Barriers for holes were 0.7 eV too high on average, and Al₂O₃'s and HfO₂'s on silicon 0.9 to 2.3 eV too high. Nine of the alloy channels weren't compared, SiGe among them. The channel's gap, which the barrier for electrons subtracts, is unchecked, as are the density, the permittivity and the bonds.", "properties": {}}, "known_limit": "Where our DFT code holds a lanthanide's 4f shell in the core, it uses pslibrary's PAW files with an added f projector. That projector was set by agreement with VASP, so a repeat in VASP isn't wholly independent.", "caveats": ["The potential feels no long-range field, and it sets where the ions near the interface end up, and so the interface's dipole. Melting eight pairs again in r²SCAN moved their mean barriers by up to 0.7 eV, and the standard errors leave that out.", "A stack has a gap if r²SCAN gives it over 0.3 eV at its one k-point. The others are averaged in, and the mean is unsound if they are the majority.", "The learned potential treated Ho as Y. DFT has Ho with its 4f shell in the core, so the edges leave out any 4f levels.", "By our own rule, a cell is partly crystallised if its cations' strongest Bragg peak is over half a perfect crystal's. Glassy ones have 0.15 to 0.4 of it, and some lie between.", "The hybrid's gaps of these glasses can miss those of real films by about 2 eV either way. Silica's is 9.9 eV against a measured 8.9 (Afanas'ev and Stesmans, 2000)."], "this_stack": {"electron_barrier_ev": 1.826, "hole_barrier_ev": 1.972, "r2scan_gap_at_one_k_point_ev": 1.674}, "mean_of_all_stacks": {"electron_barrier_ev": 1.529, "hole_barrier_ev": 2.268, "percent_with_a_gap": 100.0}, "partly_crystallised": false, "strongest_bragg_peak_of_the_cations": 0.214, "mean_atom_of_the_channel_faces": {"bonds_to_insulator_anions": 2.062, "bonds_to_insulator_cations": 0.125, "bonds_along_the_face": 0.0, "share_with_under_four_bonds": 0.062}, "largest_force_left_ev_angstrom": 0.113, "quench_ps": 14.1, "structure_from_learned_potential": {"lattice_angstrom": [[11.355, 0.0, 0.0], [0.0, 11.355, 0.0], [0.0, 0.0, 32.325]], "sites_fractional": [["Ga", 0.0027, 0.0182, 0.4383], ["In", 0.2308, 0.2363, 0.4361], ["Ga", 0.002, 0.5098, 0.434], ["In", 0.2747, 0.7877, 0.4524], ["Ga", 0.5077, 0.0018, 0.4384], ["In", 0.7941, 0.2932, 0.4458], ["Ga", 0.5078, 0.5324, 0.4383], ["In", 0.7262, 0.7367, 0.4587], ["P", 0.1191, 0.3812, 0.393], ["P", 0.3895, 0.1308, 0.3963], ["P", 0.1156, 0.8738, 0.4004], ["P", 0.3799, 0.646, 0.3971], ["P", 0.6245, 0.3843, 0.4018], ["P", 0.8847, 0.1402, 0.3958], ["P", 0.6262, 0.8715, 0.3993], ["P", 0.8779, 0.6419, 0.3993], ["Ga", 0.002, 0.2532, 0.35], ["In", 0.2496, 0.9988, 0.3527], ["Ga", 0.0005, 0.7526, 0.353], ["In", 0.2586, 0.5104, 0.3516], ["Ga", 0.5063, 0.2562, 0.3529], ["In", 0.7515, 0.0022, 0.3532], ["Ga", 0.5047, 0.7568, 0.3527], ["In", 0.7547, 0.507, 0.3528], ["P", 0.1144, 0.125, 0.3074], ["P", 0.3856, 0.375, 0.3074], ["P", 0.1144, 0.625, 0.3074], ["P", 0.3856, 0.875, 0.3074], ["P", 0.6144, 0.125, 0.3074], ["P", 0.8856, 0.375, 0.3074], ["P", 0.6144, 0.625, 0.3074], ["P", 0.8856, 0.875, 0.3074], ["Ga", 0.0, 0.0, 0.2634], ["In", 0.25, 0.25, 0.2634], ["Ga", 0.0, 0.5, 0.2634], ["In", 0.25, 0.75, 0.2634], ["Ga", 0.5, 0.0, 0.2634], ["In", 0.75, 0.25, 0.2634], ["Ga", 0.5, 0.5, 0.2634], ["In", 0.75, 0.75, 0.2634], ["P", 0.1144, 0.375, 0.2195], ["P", 0.3856, 0.125, 0.2195], ["P", 0.1144, 0.875, 0.2195], ["P", 0.3856, 0.625, 0.2195], ["P", 0.6144, 0.375, 0.2195], ["P", 0.8856, 0.125, 0.2195], ["P", 0.6144, 0.875, 0.2195], ["P", 0.8856, 0.625, 0.2195], ["Ga", 0.0, 0.25, 0.1756], ["In", 0.25, 0.0, 0.1756], ["Ga", 0.0, 0.75, 0.1756], ["In", 0.25, 0.5, 0.1756], ["Ga", 0.5, 0.25, 0.1756], ["In", 0.75, 0.0, 0.1756], ["Ga", 0.5, 0.75, 0.1756], ["In", 0.75, 0.5, 0.1756], ["P", 0.1144, 0.125, 0.1317], ["P", 0.3856, 0.375, 0.1317], ["P", 0.1144, 0.625, 0.1317], ["P", 0.3856, 0.875, 0.1317], ["P", 0.6144, 0.125, 0.1317], ["P", 0.8856, 0.375, 0.1317], ["P", 0.6144, 0.625, 0.1317], ["P", 0.8856, 0.875, 0.1317], ["Ga", 0.0053, 0.9957, 0.0869], ["In", 0.253, 0.2478, 0.0863], ["Ga", 0.0001, 0.4994, 0.0878], ["In", 0.2518, 0.7504, 0.0859], ["Ga", 0.4971, 0.9999, 0.0893], ["In", 0.7517, 0.2495, 0.0872], ["Ga", 0.5038, 0.4953, 0.086], ["In", 0.7586, 0.74, 0.0875], ["P", 0.1237, 0.3861, 0.0437], ["P", 0.3756, 0.1055, 0.0431], ["P", 0.1126, 0.8715, 0.0397], ["P", 0.397, 0.627, 0.0401], ["P", 0.6137, 0.3641, 0.0396], ["P", 0.9001, 0.1285, 0.0423], ["P", 0.6251, 0.879, 0.048], ["P", 0.8775, 0.6048, 0.0407], ["Ga", 0.0113, 0.2651, 0.9996], ["In", 0.2581, 0.9743, 0.9896], ["Ga", 0.9957, 0.7335, 0.0008], ["In", 0.2349, 0.5346, 0.998], ["Ga", 0.5088, 0.2117, 0.0023], ["In", 0.7371, 0.0248, 0.0062], ["Ga", 0.5079, 0.7726, 0.0026], ["In", 0.7716, 0.4507, 0.9915], ["Ho", 0.9728, 0.0439, 0.8114], ["O", 0.4104, 0.6451, 0.6306], ["O", 0.7017, 0.275, 0.6354], ["Mg", 0.2141, 0.7616, 0.5496], ["O", 0.1985, 0.7526, 0.6109], ["O", 0.5818, 0.7623, 0.7888], ["O", 0.3036, 0.4747, 0.6927], ["Mg", 0.7416, 0.431, 0.6658], ["Ho", 0.5894, 0.1067, 0.7202], ["Mg", 0.5537, 0.5986, 0.8149], ["O", 0.0606, 0.4758, 0.7498], ["Ho", 0.9595, 0.6971, 0.8284], ["O", 0.8213, 0.2131, 0.5041], ["Ho", 0.4083, 0.8261, 0.7542], ["O", 0.2145, 0.0046, 0.6397], ["O", 0.2609, 0.4636, 0.9397], ["O", 0.6299, 0.1303, 0.9718], ["Ho", 0.0741, 0.5246, 0.9125], ["Ho", 0.0684, 0.6828, 0.726], ["Ho", 0.3506, 0.8696, 0.626], ["Ho", 0.7528, 0.945, 0.6224], ["O", 0.5205, 0.3785, 0.8915], ["O", 0.4963, 0.7438, 0.7007], ["O", 0.1647, 0.8686, 0.5031], ["Ho", 0.5051, 0.5568, 0.9175], ["Ho", 0.2634, 0.298, 0.5727], ["O", 0.9527, 0.2381, 0.5789], ["O", 0.3227, 0.4865, 0.5654], ["O", 0.6593, 0.8565, 0.5052], ["O", 0.4991, 0.9737, 0.8864], ["O", 0.2211, 0.2078, 0.7163], ["Ho", 0.057, 0.0894, 0.6072], ["Ho", 0.9973, 0.775, 0.4944], ["Ho", 0.7415, 0.2211, 0.8119], ["Mg", 0.9889, 0.3956, 0.604], ["Ho", 0.9419, 0.2254, 0.9018], ["O", 0.3839, 0.6999, 0.9014], ["O", 0.5997, 0.5251, 0.6534], ["O", 0.2055, 0.9734, 0.9282], ["Mg", 0.7701, 0.6357, 0.5609], ["O", 0.8681, 0.8039, 0.8723], ["O", 0.8409, 0.6615, 0.5049], ["O", 0.01, 0.8574, 0.7832], ["Ho", 0.0249, 0.2466, 0.5141], ["Ho", 0.0905, 0.3681, 0.6897], ["O", 0.1565, 0.1377, 0.5529], ["Ho", 0.7697, 0.2893, 0.5702], ["Ho", 0.2791, 0.6883, 0.8475], ["Ho", 0.3079, 0.14, 0.7713], ["O", 0.912, 0.3818, 0.6669], ["O", 0.6926, 0.5183, 0.9404], ["O", 0.9299, 0.4034, 0.4707], ["O", 0.1242, 0.8144, 0.8573], ["Ho", 0.7374, 0.0295, 0.5079], ["O", 0.7519, 0.0353, 0.6845], ["Ho", 0.7468, 0.4586, 0.8698], ["Ho", 0.255, 0.4992, 0.5014], ["O", 0.5547, 0.8984, 0.6188], ["Ho", 0.448, 0.3375, 0.8322], ["O", 0.275, 0.2854, 0.4973], ["O", 0.1788, 0.056, 0.8156], ["O", 0.3952, 0.5364, 0.8261], ["O", 0.7365, 0.7929, 0.6892], ["O", 0.2401, 0.6918, 0.7653], ["O", 0.0301, 0.1745, 0.6667], ["Mg", 0.4685, 0.8361, 0.922], ["Ho", 0.553, 0.1823, 0.9049], ["Ho", 0.2525, 0.2747, 0.9259], ["O", 0.0977, 0.4106, 0.5397], ["O", 0.6333, 0.6196, 0.8699], ["O", 0.3508, 0.1916, 0.8742], ["O", 0.7061, 0.0837, 0.5733], ["O", 0.7185, 0.2417, 0.7422], ["Ho", 0.1245, 0.0264, 0.7003], ["O", 0.9032, 0.3435, 0.9658], ["Ho", 0.0663, 0.3876, 0.818], ["O", 0.4209, 0.2363, 0.9563], ["O", 0.7952, 0.7479, 0.6072], ["Mg", 0.6095, 0.3908, 0.7498], ["Ho", 0.5004, 0.7626, 0.5243], ["O", 0.4681, 0.2675, 0.7429], ["Ho", 0.6101, 0.7213, 0.6365], ["O", 0.5667, 0.1626, 0.8342], ["O", 0.6302, 0.409, 0.8114], ["O", 0.4141, 0.3173, 0.6181], ["Ho", 0.4842, 0.2658, 0.5001], ["Ho", 0.236, 0.5658, 0.6274], ["Ho", 0.5065, 0.482, 0.5915], ["O", 0.5759, 0.6428, 0.472], ["O", 0.8565, 0.4764, 0.5718], ["O", 0.4999, 0.5377, 0.7474], ["O", 0.1167, 0.57, 0.8482], ["O", 0.9672, 0.0492, 0.882], ["O", 0.8812, 0.6826, 0.7554], ["O", 0.0723, 0.6016, 0.6648], ["Ho", 0.3716, 0.2809, 0.6828], ["Ho", 0.2975, 0.0028, 0.8692], ["O", 0.2576, 0.9544, 0.7425], ["Ho", 0.5892, 0.9577, 0.8223], ["O", 0.5946, 0.6431, 0.568], ["O", 0.5873, 0.7368, 0.9532], ["O", 0.3208, 0.6822, 0.5058], ["O", 0.3456, 0.8609, 0.8216], ["Ho", 0.9978, 0.7595, 0.6211], ["O", 0.1556, 0.3757, 0.6259], ["O", 0.4778, 0.1248, 0.6675], ["O", 0.7562, 0.2639, 0.8834], ["O", 0.9067, 0.8087, 0.9605], ["O", 0.4901, 0.0064, 0.7659], ["O", 0.1012, 0.6397, 0.9708], ["O", 0.3984, 0.9218, 0.4714], ["O", 0.4275, 0.4385, 0.4742], ["O", 0.5853, 0.1095, 0.4733], ["O", 0.7644, 0.0234, 0.802], ["O", 0.3544, 0.8771, 0.5595], ["Ho", 0.8667, 0.8931, 0.7295], ["O", 0.7376, 0.4879, 0.7251], ["O", 0.4095, 0.1533, 0.5509], ["O", 0.5843, 0.3332, 0.5524], ["O", 0.0182, 0.8453, 0.691], ["O", 0.8886, 0.4922, 0.8179], ["O", 0.9424, 0.9427, 0.6076], ["O", 0.8953, 0.5719, 0.8989], ["O", 0.4037, 0.8721, 0.977], ["Ho", 0.5375, 0.1632, 0.6047], ["Mg", 0.8794, 0.5065, 0.7575], ["Ho", 0.0215, 0.89, 0.9081], ["O", 0.9052, 0.9474, 0.4782], ["O", 0.0872, 0.5952, 0.4735], ["Ho", 0.2826, 0.021, 0.5208], ["Ho", 0.3089, 0.5029, 0.7632], ["Ho", 0.6681, 0.6715, 0.7338], ["Mg", 0.1793, 0.8851, 0.7949], ["Mg", 0.9699, 0.5305, 0.5246], ["O", 0.2631, 0.3351, 0.7973], ["O", 0.0975, 0.1985, 0.9583], ["O", 0.942, 0.2347, 0.8233], ["O", 0.1089, 0.1199, 0.4651], ["Ho", 0.7706, 0.7065, 0.9199], ["O", 0.0408, 0.6914, 0.5535], ["Ho", 0.8535, 0.1948, 0.6924], ["O", 0.0872, 0.3457, 0.8866], ["O", 0.956, 0.0694, 0.7388], ["Mg", 0.4538, 0.5767, 0.687]]}, "structure_after_r2scan": {"lattice_angstrom": [[11.355, 0.0, 0.0], [0.0, 11.355, 0.0], [0.0, 0.0, 32.325]], "sites_fractional": [["Ga", 0.9933, 0.012, 0.4394], ["In", 0.2226, 0.2305, 0.4377], ["Ga", 0.9967, 0.5045, 0.4344], ["In", 0.267, 0.7833, 0.4532], ["Ga", 0.4986, 0.9986, 0.439], ["In", 0.7895, 0.2861, 0.4456], ["Ga", 0.4984, 0.5262, 0.4384], ["In", 0.7156, 0.7333, 0.4595], ["P", 0.116, 0.3779, 0.3934], ["P", 0.3844, 0.1306, 0.3964], ["P", 0.1105, 0.871, 0.4005], ["P", 0.3765, 0.6464, 0.3968], ["P", 0.621, 0.3813, 0.4018], ["P", 0.8812, 0.1369, 0.3952], ["P", 0.6198, 0.8686, 0.4], ["P", 0.8746, 0.6407, 0.3998], ["Ga", 0.0001, 0.2511, 0.3503], ["In", 0.2468, 0.9964, 0.3536], ["Ga", 0.998, 0.7497, 0.3532], ["In", 0.2563, 0.5078, 0.3523], ["Ga", 0.5041, 0.255, 0.3534], ["In", 0.7478, 0.9987, 0.3538], ["Ga", 0.502, 0.7546, 0.3526], ["In", 0.7526, 0.5046, 0.3536], ["P", 0.1144, 0.125, 0.3074], ["P", 0.3856, 0.375, 0.3074], ["P", 0.1144, 0.625, 0.3074], ["P", 0.3856, 0.875, 0.3074], ["P", 0.6144, 0.125, 0.3074], ["P", 0.8856, 0.375, 0.3074], ["P", 0.6144, 0.625, 0.3074], ["P", 0.8856, 0.875, 0.3074], ["Ga", 0.0, 0.0, 0.2634], ["In", 0.25, 0.25, 0.2634], ["Ga", 0.0, 0.5, 0.2634], ["In", 0.25, 0.75, 0.2634], ["Ga", 0.5, 0.0, 0.2634], ["In", 0.75, 0.25, 0.2634], ["Ga", 0.5, 0.5, 0.2634], ["In", 0.75, 0.75, 0.2634], ["P", 0.1144, 0.375, 0.2195], ["P", 0.3856, 0.125, 0.2195], ["P", 0.1144, 0.875, 0.2195], ["P", 0.3856, 0.625, 0.2195], ["P", 0.6144, 0.375, 0.2195], ["P", 0.8856, 0.125, 0.2195], ["P", 0.6144, 0.875, 0.2195], ["P", 0.8856, 0.625, 0.2195], ["Ga", 0.0, 0.25, 0.1756], ["In", 0.25, 0.0, 0.1756], ["Ga", 0.0, 0.75, 0.1756], ["In", 0.25, 0.5, 0.1756], ["Ga", 0.5, 0.25, 0.1756], ["In", 0.75, 0.0, 0.1756], ["Ga", 0.5, 0.75, 0.1756], ["In", 0.75, 0.5, 0.1756], ["P", 0.1144, 0.125, 0.1317], ["P", 0.3856, 0.375, 0.1317], ["P", 0.1144, 0.625, 0.1317], ["P", 0.3856, 0.875, 0.1317], ["P", 0.6144, 0.125, 0.1317], ["P", 0.8856, 0.375, 0.1317], ["P", 0.6144, 0.625, 0.1317], ["P", 0.8856, 0.875, 0.1317], ["Ga", 0.0045, 0.9952, 0.0863], ["In", 0.2536, 0.2467, 0.0862], ["Ga", 0.0006, 0.4981, 0.0873], ["In", 0.2517, 0.7499, 0.085], ["Ga", 0.4978, 0.9982, 0.0889], ["In", 0.7502, 0.2504, 0.0866], ["Ga", 0.503, 0.495, 0.0852], ["In", 0.7582, 0.7403, 0.087], ["P", 0.1234, 0.3838, 0.0429], ["P", 0.3728, 0.1008, 0.0427], ["P", 0.1098, 0.8685, 0.0384], ["P", 0.3957, 0.6256, 0.0389], ["P", 0.6098, 0.3617, 0.0378], ["P", 0.8987, 0.1293, 0.0415], ["P", 0.6241, 0.8781, 0.0463], ["P", 0.8754, 0.6014, 0.0401], ["Ga", 0.0103, 0.2644, 0.9977], ["In", 0.2563, 0.9704, 0.9877], ["Ga", 0.9942, 0.7269, 0.9992], ["In", 0.2327, 0.5316, 0.996], ["Ga", 0.5018, 0.2075, 0.0006], ["In", 0.7323, 0.0298, 0.0057], ["Ga", 0.5077, 0.7702, 0.0003], ["In", 0.7707, 0.4475, 0.9897], ["Ho", 0.9654, 0.0329, 0.813], ["O", 0.4024, 0.6442, 0.6315], ["O", 0.6573, 0.3081, 0.6233], ["Mg", 0.204, 0.7525, 0.5494], ["O", 0.1897, 0.7364, 0.6105], ["O", 0.5786, 0.7559, 0.7871], ["O", 0.2997, 0.4656, 0.6921], ["Mg", 0.7336, 0.4223, 0.6663], ["Ho", 0.5854, 0.1031, 0.7212], ["Mg", 0.5505, 0.5899, 0.8131], ["O", 0.056, 0.462, 0.7484], ["Ho", 0.96, 0.6889, 0.8298], ["O", 0.815, 0.2029, 0.503], ["Ho", 0.4055, 0.8197, 0.7552], ["O", 0.2063, 0.9873, 0.6386], ["O", 0.2506, 0.4533, 0.9386], ["O", 0.6238, 0.1299, 0.9696], ["Ho", 0.0713, 0.5168, 0.9106], ["Ho", 0.0716, 0.6602, 0.7247], ["Ho", 0.3447, 0.8505, 0.6255], ["Ho", 0.7456, 0.9387, 0.6242], ["O", 0.5123, 0.3701, 0.8922], ["O", 0.4925, 0.7392, 0.7013], ["O", 0.1551, 0.8622, 0.5039], ["Ho", 0.5099, 0.5525, 0.915], ["Ho", 0.2576, 0.289, 0.572], ["O", 0.9405, 0.227, 0.5787], ["O", 0.3232, 0.475, 0.5651], ["O", 0.6443, 0.8503, 0.5064], ["O", 0.4923, 0.9693, 0.8847], ["O", 0.2196, 0.196, 0.7155], ["Ho", 0.0478, 0.0818, 0.6082], ["Ho", 0.9883, 0.7675, 0.4946], ["Ho", 0.7381, 0.2179, 0.8134], ["Mg", 0.9784, 0.3829, 0.6035], ["Ho", 0.9394, 0.2185, 0.9008], ["O", 0.383, 0.6902, 0.8999], ["O", 0.5939, 0.5262, 0.6567], ["O", 0.2029, 0.9659, 0.926], ["Mg", 0.7655, 0.6282, 0.5608], ["O", 0.8655, 0.8011, 0.8713], ["O", 0.8311, 0.6569, 0.5043], ["O", 0.0043, 0.8487, 0.7861], ["Ho", 0.0182, 0.2374, 0.5153], ["Ho", 0.084, 0.36, 0.6875], ["O", 0.1482, 0.1285, 0.5538], ["Ho", 0.7584, 0.2863, 0.5658], ["Ho", 0.2765, 0.6779, 0.8469], ["Ho", 0.3019, 0.1328, 0.7712], ["O", 0.9003, 0.3607, 0.6671], ["O", 0.6963, 0.5152, 0.9376], ["O", 0.9241, 0.3965, 0.4706], ["O", 0.1174, 0.7962, 0.8586], ["Ho", 0.7262, 0.0221, 0.5091], ["O", 0.7437, 0.0458, 0.6814], ["Ho", 0.7492, 0.4552, 0.8685], ["Ho", 0.2489, 0.4906, 0.5025], ["O", 0.5479, 0.8881, 0.6184], ["Ho", 0.4447, 0.3298, 0.8325], ["O", 0.2662, 0.2769, 0.4988], ["O", 0.1741, 0.0465, 0.8156], ["O", 0.3917, 0.5273, 0.8252], ["O", 0.7354, 0.7921, 0.6894], ["O", 0.2393, 0.6785, 0.7639], ["O", 0.0296, 0.1625, 0.668], ["Mg", 0.464, 0.8297, 0.9202], ["Ho", 0.5413, 0.1748, 0.9045], ["Ho", 0.2452, 0.2679, 0.924], ["O", 0.0925, 0.402, 0.5389], ["O", 0.632, 0.6117, 0.8677], ["O", 0.3472, 0.1841, 0.8726], ["O", 0.6985, 0.0801, 0.5745], ["O", 0.7155, 0.2361, 0.7433], ["Ho", 0.1254, 0.0123, 0.6992], ["O", 0.9041, 0.3431, 0.9634], ["Ho", 0.063, 0.3782, 0.817], ["O", 0.4092, 0.2224, 0.955], ["O", 0.789, 0.7404, 0.6075], ["Mg", 0.6061, 0.3853, 0.7504], ["Ho", 0.494, 0.7453, 0.5267], ["O", 0.4648, 0.2593, 0.7426], ["Ho", 0.6055, 0.7131, 0.6355], ["O", 0.5631, 0.1575, 0.8341], ["O", 0.6267, 0.4009, 0.8119], ["O", 0.4029, 0.3074, 0.6181], ["Ho", 0.4711, 0.2575, 0.4983], ["Ho", 0.2349, 0.5527, 0.626], ["Ho", 0.5153, 0.4579, 0.5945], ["O", 0.5664, 0.6343, 0.4732], ["O", 0.85, 0.4666, 0.5697], ["O", 0.495, 0.5306, 0.7474], ["O", 0.1164, 0.5574, 0.8464], ["O", 0.9639, 0.0415, 0.8824], ["O", 0.8888, 0.6729, 0.7538], ["O", 0.0696, 0.5792, 0.6643], ["Ho", 0.368, 0.2734, 0.6835], ["Ho", 0.2943, 0.9967, 0.8682], ["O", 0.2548, 0.9466, 0.7427], ["Ho", 0.5863, 0.9579, 0.822], ["O", 0.5895, 0.629, 0.5699], ["O", 0.5863, 0.7323, 0.9507], ["O", 0.3133, 0.6739, 0.5055], ["O", 0.3372, 0.85, 0.8213], ["Ho", 0.9912, 0.7509, 0.6213], ["O", 0.1475, 0.3645, 0.6243], ["O", 0.4795, 0.1234, 0.668], ["O", 0.7576, 0.2626, 0.882], ["O", 0.9054, 0.7993, 0.9582], ["O", 0.4856, 0.9999, 0.7663], ["O", 0.098, 0.6338, 0.9685], ["O", 0.3842, 0.9241, 0.4709], ["O", 0.4086, 0.427, 0.4694], ["O", 0.5788, 0.1035, 0.4741], ["O", 0.76, 0.023, 0.8038], ["O", 0.3474, 0.8642, 0.5598], ["Ho", 0.8757, 0.868, 0.7312], ["O", 0.7325, 0.4842, 0.7255], ["O", 0.4026, 0.1469, 0.5508], ["O", 0.5763, 0.3325, 0.5449], ["O", 0.0222, 0.8269, 0.6919], ["O", 0.8871, 0.4802, 0.8173], ["O", 0.9358, 0.934, 0.6107], ["O", 0.8962, 0.5723, 0.8951], ["O", 0.4011, 0.8674, 0.975], ["Ho", 0.5302, 0.1583, 0.6044], ["Mg", 0.8749, 0.4988, 0.7575], ["Ho", 0.019, 0.8811, 0.9079], ["O", 0.8934, 0.9391, 0.4783], ["O", 0.0796, 0.5891, 0.4748], ["Ho", 0.2772, 0.0102, 0.5232], ["Ho", 0.307, 0.4922, 0.7632], ["Ho", 0.6573, 0.6661, 0.7314], ["Mg", 0.1743, 0.8773, 0.7944], ["Mg", 0.9635, 0.5215, 0.5236], ["O", 0.26, 0.3252, 0.7966], ["O", 0.093, 0.1923, 0.9564], ["O", 0.9401, 0.2243, 0.822], ["O", 0.0973, 0.1163, 0.4656], ["Ho", 0.7707, 0.7022, 0.9186], ["O", 0.0272, 0.6883, 0.554], ["Ho", 0.862, 0.1766, 0.701], ["O", 0.0815, 0.3386, 0.885], ["O", 0.9567, 0.0492, 0.7395], ["Mg", 0.4453, 0.5738, 0.6874]]}, "definitions": "The barrier for holes is the channel's valence edge less the insulator's, and that for electrons is the insulator's conduction edge less the channel's. By our own rule, the glass's valence edge passes over one filled level for every 20 anions, which in oxides usually puts it 0.2 to 0.7 eV under the highest, and with nitrogen can put it further. Its conduction edge passes over up to as many empty levels that are spread over fewer than ten atoms.", "run_times": ["r²SCAN and HSE06 on the channel's crystal in our DFT code (8 atoms): 85 s on 16 vCPUs (Intel Xeon).", "melt, quench and vibrations of the glass with PET-MAD, 6 runs (96 atoms): 2,097 to 2,269 s each on 4 vCPUs (AMD EPYC).", "r²SCAN relaxation of the glass in our DFT code, 6 runs (96 atoms): 159 to 486 s each on 16 vCPUs (AMD EPYC, Intel Xeon).", "levels of the glass in our DFT code, once with HSE06 and twice with dielectric-dependent PBE0, 6 runs (96 atoms): 196 to 434 s each on 16 vCPUs (AMD EPYC, Intel Xeon).", "melt and quench of the insulator on the channel with PET-MAD, 10 runs (232 atoms): 921 to 1,256 s each on 16 vCPUs (AMD EPYC).", "r²SCAN relaxation of the stack in our DFT code, 10 runs (232 atoms): 219 to 548 s each on 16 vCPUs (AMD EPYC, Intel Xeon)."]}